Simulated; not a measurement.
{"formula": "La2Y4Sn3O2", "space_group": "I4/mmm", "property": "a calculation that gave no result", "of": {"calculation": "magnetocrystalline anisotropy", "settings": {"functional": "r2SCAN", "self-consistent": false}}, "method": {"name": "magnetocrystalline anisotropy, for the crystal as relaxed in r²SCAN", "program": "dft"}, "notes": ["The remaining notes are on the crystal's structure and ground state.", "r²SCAN can give a metal moments that are too large, or that the real one lacks, and can choose the wrong order."], "structure": {"cell": {"a": 4.693, "c": 25.731}, "sites": [["La", "4e", 0, 0, 0.3047], ["Y", "8g", 0, 0.5, 0.0808], ["Sn", "2a", 0, 0, 0], ["Sn", "4e", 0, 0, 0.1708], ["O", "4e", 0, 0, 0.4084]], "relaxed_in": "r²SCAN", "starting_structure": "a calculated one from the Alexandria database"}, "ground_state": {"method": "r²SCAN", "program": "dft", "energy_above_hull_meV_per_atom": 48, "magnetic_order": "ferromagnetic", "kind_of_order_is_decided_in_this_method": false}, "notes_on_the_results": {"notes": ["The anisotropy is not settled, since the spins' response to spin–orbit coupling could not be solved."]}, "run_times": {"this_calculation": ["r²SCAN single point with force-theorem magnetic anisotropy, stopped by an error (11 atoms, 144 k-points, spin-polarised): 44 s on 16 vCPUs (AMD EPYC)."]}}